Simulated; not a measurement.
{"material": "amorphous Hf₀.₇Ti₀.₃O₂ on Si₃Ge", "family": "amorphous insulators on silicon, germanium and other cubic channels", "design": {"channel": "Si3Ge", "host": "Hf", "guest": "Ti", "share": 0.3, "nitrogen": 0}, "what": "band alignment of amorphous Hf₀.₇Ti₀.₃O₂ and Si₃Ge(001), as the mean of 10 stacks", "method": "A stack is periodic, with two abrupt interfaces on Si₃Ge(001), and has no native oxide, interlayer, hydrogen or fixed charge. The insulator has just enough extra anions to take the electrons of the faces' cut bonds. The channel is an unstrained, ordered cell of eight atoms, and not a random alloy. The insulator was melted and quenched between the faces by the learned potential PET-MAD, with every mass set to 25 u, under restraints that keep the channel whole, its back bonds free of anions, the anions apart and the film unpolarised. Then r²SCAN relaxed it for up to about eight steps at one k-point, with the channel's inner planes held, and lined up the two sides by the potentials at their atoms. The insulator's edges are medians over 6 cells of the glass alone, which PET-MAD quenched and r²SCAN relaxed. They are from PBE0 with 1/ε∞ of exact exchange, in one snapshot of PET-MAD's zero-point and 300 K vibrations. The channel's edges are HSE06's at r²SCAN's lattice, with the valence edge raised as spin–orbit coupling raises r²SCAN's. The code is our DFT code, but for the channel's lattice and spin–orbit shift and the glass's ε∞, which are VASP's. The optical permittivity is from r²SCAN in VASP.", "check_against_measurements": {"summary": "This method failed its check, against internal photoemission from one group on 12 channels and photoemission from seven groups on silicon. Between channels, a change in the insulator's conduction edge over the channel's valence edge was 0.68 eV off (root mean square), where 0.5 was allowed and predicting no change gives 0.70. A change of insulator was 0.69 eV off for electrons, against 0.64, and 0.87 for holes, against 0.92. Without silica, both were about twice as far off as predicting no change. Against internal photoemission, the conduction edges of insulators other than silica lay 0.5 eV too low on silicon, on average, and 0.5 eV too high on germanium. Barriers for holes were 0.7 eV too high on average, and Al₂O₃'s and HfO₂'s on silicon 0.9 to 2.3 eV too high. Nine of the alloy channels weren't compared, SiGe among them. The channel's gap, which the barrier for electrons subtracts, is unchecked, as are the density, the permittivity and the bonds.", "properties": {}}, "caveats": ["The potential feels no long-range field, and it sets where the ions near the interface end up, and so the interface's dipole. Melting eight pairs again in r²SCAN moved their mean barriers by up to 0.7 eV, and the standard errors leave that out.", "A stack has a gap if r²SCAN gives it over 0.3 eV at its one k-point. The others are averaged in, and the mean is unsound if they are the majority.", "By our own rule, a cell is partly crystallised if its cations' strongest Bragg peak is over half a perfect crystal's. Glassy ones have 0.15 to 0.4 of it, and some lie between.", "The hybrid's gaps of these glasses can miss those of real films by about 2 eV either way. Silica's is 9.9 eV against a measured 8.9 (Afanas'ev and Stesmans, 2000)."], "against_photoemission": "This very pair wasn't compared. In the check's HfO₂ on Si, the insulator's conduction edge over the channel's valence edge is 0.65 eV below the median of 3 series of measurements (whose values span 0.1 eV), and the barrier for holes is 1.12 eV above the median of 6 series of measurements (whose values span 0.6 eV). In the check's Hf₀.₇Si₀.₃O₂ on Si, the insulator's conduction edge over the channel's valence edge is 0.37 eV below the median of 2 series of measurements (whose values span 0.5 eV), and the barrier for holes is 1.20 eV above the median of 2 series of measurements (whose values span 0.6 eV). In the check's Hf₀.₉Si₀.₁O₂ on Si, the insulator's conduction edge over the channel's valence edge is 0.25 eV below one group's measured value, and the barrier for holes is 0.63 eV above one group's measured value. This design may miss by another amount.", "percent_of_stacks_with_a_gap": 80.0, "channel_gap_ev": 0.915, "values": {"electron_barrier_ev": 0.998, "hole_barrier_ev": 3.378, "insulator_gap_ev": 5.291, "density_g_cm3": 7.44, "optical_permittivity": 4.368}, "standard_errors_of_sampling": {"electron_barrier_ev": 0.155, "hole_barrier_ev": 0.142, "insulator_gap_ev": 0.133, "density_g_cm3": 0.106, "optical_permittivity": 0.06}, "standard_deviation_between_stacks_ev": 0.406, "with_the_glass_edges_from": {"r2scan": {"electron_barrier_ev": 0.234, "hole_barrier_ev": 2.511}, "hse06": {"electron_barrier_ev": 0.794, "hole_barrier_ev": 3.191}, "dielectric_dependent_pbe0_at_rest": {"electron_barrier_ev": 1.059, "hole_barrier_ev": 3.476}}, "partly_crystallised_but_counted_with_the_rest": {"stacks": "0 of 10", "cells_of_the_glass": "0 of 6"}, "definitions": "The barrier for holes is the channel's valence edge less the insulator's, and that for electrons is the insulator's conduction edge less the channel's. By our own rule, the glass's valence edge passes over one filled level for every 20 anions, which in oxides usually puts it 0.2 to 0.7 eV under the highest, and with nitrogen can put it further. Its conduction edge passes over up to as many empty levels that are spread over fewer than ten atoms.", "run_times": ["r²SCAN and HSE06 on the channel's crystal in our DFT code (8 atoms): 120 s on 16 vCPUs (Intel Xeon).", "melt, quench and vibrations of the glass with PET-MAD, 6 runs (99 atoms): 1,071 to 1,687 s each on 4 vCPUs (AMD EPYC, Intel Xeon).", "r²SCAN relaxation of the glass in our DFT code, 6 runs (99 atoms): 210 to 593 s each on 16 vCPUs (AMD EPYC).", "levels of the glass in our DFT code, once with HSE06 and twice with dielectric-dependent PBE0, 6 runs (99 atoms): 359 to 707 s each on 16 vCPUs (AMD EPYC, Intel Xeon).", "melt and quench of the insulator on the channel with PET-MAD, 10 runs (215 atoms): 552 to 2,892 s each on 16 vCPUs (AMD EPYC, Intel Xeon).", "r²SCAN relaxation of the stack in our DFT code, 10 runs (215 atoms): 190 to 513 s each on 16 vCPUs (AMD EPYC, Intel Xeon)."]}